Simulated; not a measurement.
{"formula": "Fe3CoPt4", "space_group": "Pmma", "property": "relaxed structure and formation energy", "method": {"name": "r²SCAN", "program": "our DFT code", "known_error": "On magnetic metals in our tests, it missed measured formation enthalpies by 0.08 eV per atom and volumes by 2% on average. Its competing phases and elements may have used any of our builds. Put on one zero, their energies agreed within 0.13 meV per atom in nine of ten, but about one magnetic run in fifty ended in another state."}, "notes": ["A learned potential took the relaxation's first steps, and DFT finished it. No distortion of lower symmetry was looked for, except any that an order of spins or orbitals brings, so the crystal may be unstable against one.", "The values with spin–orbit coupling rest on a further run, with no atom moved and the spins started along c. All the others leave it out. In our tests on six compounds, our DFT code and VASP differed by 0.01 eV per atom on average in the coupling's effect on the formation energy.", "The hull is built from a list of measured and predicted phases of these elements, in the same method. Most of those were relaxed by a learned potential and then loosely by DFT, which in a few left the potential's cell as it was.", "In our tests the cohesive energies of 22 transition metals missed by 0.4 eV per atom on average, and a compound carries its elements' errors in proportion.", "The states at the Fermi level are averaged over about 0.1 eV.", "A label such as Fe1 counts that element's sites, in the structure's order.", "The formation energy is relative to ferromagnetic bcc Fe, ferromagnetic fcc Co (lower in r²SCAN than its usual form) and fcc Pt.", "Our list of phases has no other structure of this formula, so none was compared.", "r²SCAN puts the magnetic metals Cr, Fe and Co too low in energy beside many of their compounds, so one that has been made can seem unstable, most of all where that element is among its competing phases. In our tests, the formation energies of CoSb, Co₂P, Zr₂Co, HfCo₂, FeGe, FeSi and Cr₃Si lay about 0.1 to 0.2 eV per atom above measured ones, but those of Pt's alloys with Cr or Fe (CrPt₃, FePt, FePt₃ and Fe₃Pt) lay about as far below.", "r²SCAN can give a metal moments that are too large, or that the real one lacks, and can choose the wrong order."], "structure": {"cell": {"a": 8.758, "b": 5.452, "c": 4.615}, "sites": [["Fe", "2a", 0, 0, 0], ["Fe", "2e", 0.25, 0, 0.3516], ["Fe", "2f", 0.25, 0.5, 0.342], ["Co", "2b", 0, 0.5, 0], ["Pt", "4h", 0, 0.2512, 0.5], ["Pt", "4k", 0.25, 0.2512, 0.8588]], "relaxed_in": "r²SCAN", "before_relaxation": {"source": "a calculated one from the Alexandria database", "space_group": "Pmma", "cell": {"a": 8.767, "b": 5.44, "c": 4.661}, "sites": [["Fe", "2a", 0, 0, 0], ["Fe", "2e", 0.25, 0, 0.3375], ["Fe", "2f", 0.25, 0.5, 0.3322], ["Co", "2b", 0, 0.5, 0], ["Pt", "4h", 0, 0.2511, 0.5], ["Pt", "4k", 0.25, 0.2518, 0.8507]]}}, "values": {"formation_energy_eV_per_atom": -0.294, "energy_above_hull_meV_per_atom": 23, "cohesive_energy_eV_per_atom": 5.47, "band_gap_eV": 0.0, "states_at_fermi_level_per_eV_per_atom": 0.62, "unenhanced_sommerfeld_coefficient_mJ_per_K2_per_mol_of_atoms": 1.45, "density_g_per_cm3": 15.17, "volume_Å3_per_atom": 13.77, "magnetic_order": "ferromagnetic", "kind_of_order_is_decided_in_this_method": true, "net_moment_μB_per_formula_unit": 13.12, "formation_energy_with_spin_orbit_eV_per_atom": -0.281, "band_gap_with_spin_orbit_eV": 0.0, "states_at_fermi_level_with_spin_orbit_per_eV_per_atom": 0.63, "dimensions_of_bonding": 3, "is_polar": false, "nearest_neighbours_Å": {"Fe–Pt": 2.61, "Co–Pt": 2.66}, "neighbours": {"Fe1": "8 Pt (4 at 2.66 and 4 at 2.68 Å), 2 Fe at 2.73 Å and 2 Co at 2.73 Å [cuboctahedron]", "Fe2": "8 Pt (2 at 2.66, 4 at 2.67 and 2 at 2.71 Å) and 4 Fe at 2.73 Å [anticuboctahedron]", "Fe3": "8 Pt (2 at 2.61, 4 at 2.68 and 2 at 2.74 Å), 2 Co at 2.70 Å and 2 Fe at 2.73 Å [anticuboctahedron]", "Co": "8 Pt (4 at 2.66 and 4 at 2.68 Å) and 4 Fe (2 at 2.70 and 2 at 2.73 Å) [cuboctahedron]", "Pt1": "6 Fe (2 at 2.67 and 4 at 2.68 Å), 2 Co at 2.68 Å and 4 Pt (1 at 2.71, 1 at 2.74 and 2 at 2.75 Å) [cuboctahedron]", "Pt2": "6 Fe at 2.61 to 2.74 Å, 2 Co at 2.66 Å and 4 Pt (1 at 2.71, 1 at 2.74 and 2 at 2.75 Å) [anticuboctahedron]"}, "lowest_mixture_of_other_formulas": [{"formula": "FePt", "space_group": "P4/mmm", "share_of_atoms": 0.5, "formation_energy_eV_per_atom": -0.341, "structure_is_from": "the Materials Project"}, {"formula": "FeCoPt2", "space_group": "P4/mmm", "share_of_atoms": 0.5, "formation_energy_eV_per_atom": -0.293, "structure_is_from": "OQMD"}], "energy_above_that_mixture_meV_per_atom": 23}, "notes_on_the_results": {"notes": ["The relaxed crystal is itself among the listed phases, one from Alexandria."]}, "run_times": {"relaxation_and_ground_state": ["The learned potential PET-OMat, first guess at the structure, which DFT may not use (16 atoms): 8 s on 4 vCPUs (AMD EPYC).", "Our DFT code, r²SCAN single point, 2 runs (16 atoms): 18 s (216 k-points, light settings) and 23 s (48 k-points, spin-polarised) on 4 vCPUs (AMD EPYC).", "Our DFT code, r²SCAN single point, 42 runs (spin-polarised): from 14 s (16 atoms, 216 k-points, light settings) to 2.1 min (32 atoms, 108 k-points, light settings) on 16 vCPUs, summing to 34 min.", "Our DFT code, r²SCAN relaxation, 6 runs (spin-polarised): from 33 s (16 atoms, 180 k-points, 5 steps) to 3.4 min (32 atoms, 90 k-points, 6 steps) on 16 vCPUs, summing to 8.2 min.", "Our DFT code, r²SCAN single point with band energies (16 atoms, 448 k-points, bands at 205 k-points, spin-polarised): 71 s on 16 vCPUs (AMD EPYC).", "Our DFT code, r²SCAN single point with density of states (16 atoms, 108 k-points, 864-point k-mesh for the density of states, spin-polarised): 47 s on 16 vCPUs (Intel Xeon).", "Our DFT code, r²SCAN+SOC single point with density of states (16 atoms, 108 k-points, 864-point k-mesh for the density of states): 96 s on 16 vCPUs (AMD EPYC).", "Together these used 12 vCPU-hours."]}}